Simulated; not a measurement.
{"film": "HfSi", "face": "HfSi(210)", "precursor": "HfCp2Cl2", "co_reactants": ["SiH4"], "abbreviations": {"CpH": "cyclopentadiene, C5H6", "Cp": "cyclopentadienyl, C5H5"}, "about": "A calculated cycle of thermal atomic layer deposition (ALD), in growth on one face of the film itself, so it says nothing of nucleation on another material. Its values are calculated, and use a measurement only where they say so. The precursor and the process may never have been tried, and volatility wasn't calculated. * marks an adsorbed species, (g) a gas and (s) a solid. Formulas show which atoms are joined, and no multiple bonds.", "caveat": "In rev-vdW-DF2's tests of this slab with Cl, CO and an adatom, a finer k-mesh than the energies' moved an energy of adsorption by up to 0.004 eV (0.2%), a wider cell (where the site was the same) by 0.009 eV (0.5%), and more held layers by 0.07 eV (4.1%), where the percentages are of those energies' mean size.", "series": ["Thermal ALD on HfSi(210) with SiH4, in which the metal's precursor changes", "Thermal ALD on HfSi(210) from HfCp2Cl2, in which the co-reactant changes", "Thermal ALD from HfCp2Cl2 and SiH4, in which the film or its face changes"], "conditions": "HfCp2Cl2 at 10 Pa for 2 s, then SiH4 at 100 Pa for 10 s, each followed by 5 s in vacuum.", "method": {"slab": "The slab was cut from the crystal at rev-vdW-DF2's lattice (a = 6.878, b = 3.778, c = 5.234 Å), and is 6.0 Å thick, with its lowest 42% of atoms held and Si outermost. In rev-vdW-DF2 it had the lowest surface energy of 39 endings of 9 low-index faces that aren't polar, each in its smallest cell, at chemical potentials midway between those of the film's equilibria with its two neighbouring solids.", "dft": "Plane-wave PAW DFT in our DFT code. Each adsorbed fragment and each step was calculated alone on a slab about 11 to 14 Å wide. Learned potentials proposed poses and paths, and rev-vdW-DF2 gave the structures and the adsorbates' harmonic vibrations. r²SCAN+rVV10, optB88-vdW and RPBE are single points on those. optB88-vdW is close kin to rev-vdW-DF2, so their agreement shows little. RPBE has no dispersion, and can leave a molecule unbound on those structures, which acts as a false barrier to its landing, so its kinetics means little for bulky precursors.", "network": "The steps were listed by rule: the loss of each ligand, the scissions of small fragments, chosen transfers of H and of ligands, and the ways to volatile products. A step outside that list may be faster. A metal complex or silane that any of our cycles doses is taken only in the pose in which it lands, even where a step makes it on the face. Some have a form that is lower by 0.2 to about 2 eV, so such a step can be far too slow. A larger ligand breaks down only by the one or two routes that a rough search with the learned potential PET-MAD found easiest, and takes H in one order. That choice matters: for one Ru precursor, adding other cycles' carbon fragments cut the growth 7 to 600 times, and the precursor's own deposition thousands of times.", "rates": "Harmonic transition-state theory, on the adsorbates' own modes less a saddle's lowest, with those under 50 cm⁻¹ raised to that, and ideal gases with their full entropy. There's no tunnelling, and equivalent paths count once. Diffusion and a molecule's landing in its adsorbed state are assumed to have no barrier. An atom joins or leaves a solid, with no barrier, as a bare adatom. On a flat face a lone one usually lies well above the solid, so the last ligand may leave more easily at a real step or island. A metal atom can also do so with one of the face's O, as at a kink, and in a further run with one halogen. Either can give etching, which may or may not be real. Where DFT's layers of a compound film's own elements, or of Al or Zn, gather into islands, atoms also pass straight between those and the solids, which can speed etching as well as growth, though a step's values are a lone adatom's. Other atoms first have to leave theirs.", "simulation": "Our own mean-field rate equations, with 15 sites a nm² and nothing fitted to measurements, ran from the clean face for up to 100 cycles. Residues can go on building up for thousands, so even a growth that isn't marked as still changing may later fall, or stop. By-products never return, one with a metal, Si or B but no C or H leaves no faster than its vapour pressure in that functional allows (where it isn't also a reactant, and the calculated solids and 100 Pa of O2 can make it up; RPBE's is often many powers of ten above the others', and can give false etching), and the face keeps its structure. In a cycle, residues stay on top and block the face, and a solid that their chemical potentials favour is only noted. The precursor was also run by itself, on the steps that all its cycles on this face share, and once more with its metal's carbides, nitrides, oxides and phosphides free to grow and one atomic layer of the film within reach. Any carbon of its own can also become graphite, with no barrier, in a third such run, and in no other. In those three its own O, and its N except on a nitride, are crowded as its other fragments are. No other solid has a surface of its own, so the model can miss the growth of an oxide that ends a real window. The cycles ended sooner only where they repeated exactly, or were very slow to integrate. Any others are marked as still changing if their deposit varied by over 5% plus 0.005 atoms a nm² in the last 30, unless they swing. A swing's mean can depend on the time steps. The metal and each calculated compound of the film's two elements can grow, with no barrier to nucleation or to mixing, though a bare metal atom reaches a compound only through its pure solid, and one atomic layer of the earlier film can react in each cycle, or in the whole of a reactant's run by itself. Many windows rest on that depth. Si or B that nothing takes up stays adsorbed, so its dose limits itself by assumption. Bare foreign adatoms that are under 1e-20 a site name no solid, unless the face also holds islands of them, or bare carbon chains.", "crowding": "A fragment's binding weakens as in DFT's layers of it, or of one with the same two or more atoms other than H, and steeply beyond the densest, which a small cell can make too sharp for a large ligand. Any other, and NH3, is raised by the layer's spreading pressure times its van der Waals footprint, and if it's volatile by at most its binding. Any attraction in DFT's layers is left out, unless single atoms gather into islands. A gas with a calculated vapour pressure counts as volatile above 1e-4 Pa, a sharp switch that can itself start or stop the growth. Only this cycle's own layers lend their curves, so another cycle on this face may crowd the same fragment differently. A molecule that may lie on top of the layer takes almost no room, so one that evaporates slowly can pile up past a layer. A metal complex's saddle is raised as its reactants are, and any other by the mean of its two sides. There are no hydrogen bonds between unlike species, so NH3 and H2O are hindered too much. In 5678 of our rev-vdW-DF2 calculations of a fragment or a saddle in a layer of another, made after this rule was chosen, the mean rise was 0.52 eV, and 0.80 eV by this rule, whose mean error was 0.50 eV (77% of the rises' mean size). 40% of those layers were of O, CO, Cl or F, and 75% on pure metals. A full layer can jam, since a step's products need their whole size in it, which can give a false lack of growth. Growth can be very sensitive to those sizes: making one residue 7% smaller cut one cycle's a hundredfold, and giving fragments that differ only in H their own sizes, in place of one, moved some onsets by over 200 K, in several functionals alike. The model also assumes that H crowds only H, that bare metal atoms crowd only each other, that a co-reactant's own O, N, halogen, Si, B, Al or Zn species crowd only each other (but for O beside a halide or oxide precursor), and that all the rest crowd each other. In DFT's layers those groups do crowd each other. The assumption stands in for a real layer's defects and for reactions on top of it, so the groups' amounts can add up to more than a real face holds. One further run has a single group. Where a layer was calculated in two cells, and its lone fragment binds more strongly in the wider one than in the narrower, that gain is left out, as is any smaller repulsion."}, "checks_against_measurements": ["This model missed our pass mark against published processes (70% of each outcome right, and temperatures within 50 K, better than guessing their median and 75% in order). So did an earlier version, whose cases guided its changes. It ran at its own doses, on flat faces, and is fitted to no case, but wasn't built blind to any. Growth counted, self-limited or not, at any temperature that the paper tried, unless one foreign solid stayed favoured. The figures are rev-vdW-DF2's. Its new cases are too few for a pass. Of 6 processes that grew the metal, it grew it in 3, but all of those are just old cases with one more dose. In 6 that grew an oxide or a nitride, it grew no metal, but nothing else either. For 7 precursors, its temperatures of decomposition were a mean 219 K from the published ones (42% of the absolute temperature; +162 K with its sign), or 120 K (23%; +40 K) if their carbon can become graphite, against 85 K for guessing their median. Many of the published ones are only upper bounds, and one is disputed. On the old cases, which are no test of the changes, it grew the metal in 19 of the 24 that did (RPBE in 4, and rev-vdW-DF2 in 2 if every adsorbate crowds every other), and wrongly in 3 of the 11 that didn't. It was off by 78 K (16%; +58 K) in 18 lowest reported temperatures of growth, against 47 K for guessing, and by 267 K (50%; +255 K) in 8 of decomposition, or 126 K (24%; +37 K) with graphite, against 86 K. Temperatures outside 50 to 650 °C count as those ends, and without graphite 9 of the 15 precursors didn't decompose below 650 °C. Most of the processes that grew the metal burn the ligands of Ru, Rh or Ir, and none confirms the model's growth from a chloride, or of a silicide or an aluminide.", "The model also missed our pass mark on published processes for Co, Cu, Ni, Pt, W and four nitrides, with no silicide or aluminide among them. They were listed beforehand, but the model was then changed after runs on closely related cycles, and a few weren't calculated. In rev-vdW-DF2 it grew the metal in 13 of 15 that did (7 if every adsorbate crowds every other, and 4 in RPBE), though two of those were only a Cu precursor's own decomposition. The count stayed at 13 until more of nitrogen's steps were added, which made it 14, but that came after these results had been seen, so the gain is no test. It grew the metal in just 2 of 12 more that had been set aside as poorer tests. It grew a conducting nitride in 2 of 10 that did, and only from 450 °C. Of 28 that gave an oxide, another nitride or nothing, it wrongly grew the conductor in 11 (4 with that crowding), and nothing in 14. With O₂ or O₃ as the only co-reactant, all 12 processes of Co, Cu, Ni and W really gave oxides, but it gave the metal in 7. It was off by a mean 122 K (23% of the absolute temperature; +89 K with its sign) in 11 lowest reported temperatures of growth, most of all on the nitrides, against 79 K for guessing their median. In 11 temperatures of decomposition, many only bounds and none on Cu or Ni, it was off by 264 K (51%; +264 K), or 135 K (26%; +84 K) with graphite, against 66 K. Those figures count as 650 °C the 2 that didn't grow below that, and the 7 that didn't decompose (1 with graphite).", "Against the tabulated enthalpies of 26 whole reactions of 12 precursors (halides, carbonyls and RuO₄), for each molecule of precursor, the mean absolute error was 1.57 eV (47% of the mean size) in rev-vdW-DF2, 1.59 (47%) in r²SCAN+rVV10, 1.94 (57%) in optB88-vdW and 1.76 (52%) in RPBE. Every one was too far uphill in every method, so the methods' spread doesn't show this error. VASP repeated three of them in all but RPBE, and was a further 0.05 to 0.36 eV uphill (2% to 13% of the error). In rev-vdW-DF2, 93 differences between them of over 0.3 eV (5.1 on average) were 15% off, and 95% had the right sign. So rev-vdW-DF2 missed our pass mark (0.5 eV and 15%). For 3 that burn two precursors' ligands, the mean absolute error was 5.53 eV (8.9% of the mean size) in rev-vdW-DF2, 4.46 (7.1%) in r²SCAN+rVV10, 5.67 (9.1%) in optB88-vdW and 4.88 (7.8%) in RPBE. So rev-vdW-DF2 missed our pass mark (the same).", "Against 15 barriers of small molecules on Ru, Rh, Ir and NiAl, derived from measurements (three are those of functionals that match molecular beams, one of them RPBE), the mean absolute error was 0.41 eV (46% of the mean size) in rev-vdW-DF2, 0.50 (55%) in r²SCAN+rVV10, 0.35 (39%) in optB88-vdW and 0.16 (18%) in RPBE. On average rev-vdW-DF2 put the 7 from the gas 0.56 eV (77%) too low, the 5 splittings on the surface 0.29 eV (31%) too low and the 3 recombinations 0.28 eV (22%) too high. In rev-vdW-DF2, 29 differences between them of over 0.2 eV (0.87 on average) were 58% off, and 86% had the right sign. So rev-vdW-DF2 missed our pass mark (0.2 eV and 25%, with differences under 50% off and 85% right in sign). RPBE met it. Trends between faces are barely tested. No measured case had a halogen, a precursor or a large ligand, or was on Mo or a silicide.", "Against 9 binding energies of H, O and small molecules on Ru, Rh and Ir, derived from measurements, the mean absolute error was 0.33 eV (29% of the mean size) in rev-vdW-DF2, 0.49 (43%) in r²SCAN+rVV10, 0.33 (29%) in optB88-vdW and 0.29 (25%) in RPBE. In rev-vdW-DF2, all of them were too strong. RPBE's error is mostly that of NH₃ and two alkanes, which it binds too weakly or not at all. In rev-vdW-DF2, 7 differences between them of over 0.2 eV (0.61 on average) were 25% off, and 100% had the right sign. So rev-vdW-DF2 missed our pass mark (0.2 eV and 25%, with differences under 50% off and 85% right in sign). Trends between faces are barely tested. No measured case had a halogen, a precursor or a large ligand, or was on Mo or a compound."], "this_network": {"fragments": 77, "steps": {"with a saddle": 100, "with no saddle on their lowest proposed path": 3, "with an estimated top": 5, "dropped, since a fragment of theirs falls apart by itself": 2, "left out for want of a value": 1}, "layers": 14, "left_out": ["SiCl* + H* → HCl* + Si*"]}, "how_steps_are_given": "Each functional's list is the reaction energy and the barrier (electronic, in eV), and log10 of the rate constant per second at 200, 300 and 400 °C. All are for the bare face, and count from reactants that lie apart, so crowding changes them. A rate is the constant times each reactant's coverage, and a landing's is for one site at its dose's pressure. The bonds and the prefactor are rev-vdW-DF2's, and the prefactor goes with the electronic barrier at 300 °C. The lists of fastest steps rank only scissions, chosen transfers and desorption, and not additions or most other reverse steps, which may be faster.", "cycle": {"simulation": "rev-vdW-DF2's at 400 °C", "outcome": "no growth of HfSi, with solid SiC favoured", "route": "A closed route for one unit of film, which doesn't run at any useful rate. It's pieced together from the commonest steps in any of that simulation's cycles, with a preference for taking up a co-reactant and for ordinary by-products.", "net": {"reaction": "HfCp2Cl2(g) + SiH4(g) → HfSi(s) + 2 CpH(g) + 2 HCl(g)", "electronic energy, and free energy at 200, 300 and 400 °C with each gas at 1 bar, in eV": {"rev-vdW-DF2": [3.44, 2.04, 1.75, 1.46], "r²SCAN+rVV10": [3.77, 2.36, 2.07, 1.78], "optB88-vdW": [3.81, 2.41, 2.11, 1.83], "RPBE": [2.96, 1.56, 1.27, 0.98]}, "agreement": "The functionals agree on the sign at 300 °C, where they differ by up to 0.84 eV, or 47% of its mean size."}, "doses": [{"dose": "HfCp2Cl2", "sum": "HfCp2Cl2(g) + 2 CHCHC* + Si* → HfSi(s) + 2 CpH(g) + 2 HCl(g) + 3 C2*", "steps": [{"step": "HfCp2Cl2(g) → HfCp2Cl2*", "rev-vdW-DF2": [-1.95, 0.0, 3.6, 3.6, 3.5], "r²SCAN+rVV10": [-2.09, 0.0, 3.6, 3.6, 3.5], "optB88-vdW": [-2.07, 0.0, 3.6, 3.6, 3.5], "RPBE": [-0.21, 0.0, 0.0, -0.2, -0.2]}, {"step": "HfCp2Cl2* → HfCp2Cl* + Cl*", "rev-vdW-DF2": [0.03, 0.09, 11.4, 11.5, 11.6], "r²SCAN+rVV10": [0.12, 0.12, 11.3, 11.5, 11.6], "optB88-vdW": [0.14, 0.14, 11.4, 11.5, 11.6], "RPBE": [0.38, 0.38, 10.0, 10.7, 11.1], "bonds_at_the_saddle": "Hf–Cl 3.26 Å", "log10_prefactor": 12.3}, {"step": "HfCp2Cl* → HfCpCl* + (Cp)*", "rev-vdW-DF2": [-0.48, 0.35, 9.1, 9.8, 10.3], "r²SCAN+rVV10": [-0.42, 0.37, 9.0, 9.7, 10.2], "optB88-vdW": [-0.46, 0.32, 9.4, 10.1, 10.5], "RPBE": [-0.75, 0.21, 10.6, 11.0, 11.3], "bonds_at_the_saddle": "Hf–C 2.85 Å", "log10_prefactor": 12.9}, {"step": "HfCpCl* → Hf(Cp)* + Cl*", "rev-vdW-DF2": [0.94, 1.25, 0.0, 2.3, 4.0], "r²SCAN+rVV10": [1.08, 1.39, -1.5, 1.1, 2.9], "optB88-vdW": [0.91, 1.23, 0.3, 2.5, 4.2], "RPBE": [0.8, 1.1, 1.5, 3.6, 5.1], "bonds_at_the_saddle": "Hf–Cl 3.47 Å", "log10_prefactor": 13.3}, {"step": "Hf(Cp)* → Hf* + (Cp)*", "rev-vdW-DF2": [1.49, 2.06, -8.5, -4.7, -2.0], "r²SCAN+rVV10": [1.83, 2.36, -11.7, -7.4, -4.3], "optB88-vdW": [1.45, 1.99, -7.7, -4.1, -1.5], "RPBE": [1.68, 2.19, -9.9, -5.8, -3.0], "bonds_at_the_saddle": "Hf–C 3.37 Å", "log10_prefactor": 13.4}, {"step": "CHCHC* → CHC* + CH*", "times": "2", "rev-vdW-DF2": [0.7, 1.68, -3.4, -0.3, 1.8], "r²SCAN+rVV10": [0.64, 1.76, -4.2, -1.1, 1.2], "optB88-vdW": [0.69, 1.66, -3.2, -0.2, 1.9], "RPBE": [0.67, 1.62, -2.7, 0.2, 2.2], "bonds_at_the_saddle": "C–C 2.09 Å", "log10_prefactor": 14.4}, {"step": "CHC* → C2* + H*", "times": "2", "rev-vdW-DF2": [0.2, 1.01, 3.7, 5.4, 6.6], "r²SCAN+rVV10": [0.22, 1.11, 2.7, 4.5, 5.9], "optB88-vdW": [0.2, 1.0, 3.8, 5.5, 6.7], "RPBE": [0.35, 1.17, 2.1, 4.0, 5.4], "bonds_at_the_saddle": "C–H 1.87 Å", "log10_prefactor": 14.3}, {"step": "CH* → C* + H*", "times": "2", "rev-vdW-DF2": [0.78, 1.69, -3.8, -0.9, 1.2], "r²SCAN+rVV10": [0.95, 1.84, -5.4, -2.1, 0.1], "optB88-vdW": [0.75, 1.73, -4.2, -1.2, 0.9], "RPBE": [1.01, 1.78, -4.7, -1.6, 0.6], "bonds_at_the_saddle": "C–H 1.79 Å", "log10_prefactor": 14.0}, {"step": "(Cp)* + H* → CpH*", "times": "2", "rev-vdW-DF2": [0.66, 1.05, 1.0, 3.0, 4.5], "r²SCAN+rVV10": [0.66, 1.11, 0.4, 2.6, 4.1], "optB88-vdW": [0.71, 1.07, 0.8, 2.9, 4.3], "RPBE": [0.77, 1.0, 1.6, 3.5, 4.9], "bonds_at_the_saddle": "C–H 1.13 Å", "log10_prefactor": 12.3}, {"step": "CpH* → CpH(g)", "times": "2", "rev-vdW-DF2": [1.17, 1.17, 5.9, 7.9, 9.4], "r²SCAN+rVV10": [1.24, 1.24, 5.1, 7.3, 8.8], "optB88-vdW": [1.12, 1.12, 6.3, 8.3, 9.7], "RPBE": [-0.08, 0.0, 13.0, 13.1, 13.1], "log10_prefactor": 18.2}, {"step": "Cl* + H* → HCl(g)", "times": "2", "note": "No minimum was found for HCl*, whose pieces stand for it.", "rev-vdW-DF2": [1.99, 1.99, -5.9, -2.2, 0.3], "r²SCAN+rVV10": [2.1, 2.1, -7.0, -3.1, -0.4], "optB88-vdW": [2.07, 2.07, -6.7, -2.9, -0.2], "RPBE": [1.53, 1.53, -0.9, 1.9, 3.8], "log10_prefactor": 15.3}, {"step": "2 C* → C2*", "rev-vdW-DF2": [-0.84, 0.83, 4.7, 6.2, 7.3], "r²SCAN+rVV10": [-1.08, 0.84, 4.5, 6.1, 7.2], "optB88-vdW": [-0.7, 0.85, 4.5, 6.1, 7.1], "RPBE": [-1.08, 0.67, 6.4, 7.6, 8.4], "bonds_at_the_saddle": "C–C 2.42 Å", "log10_prefactor": 13.5}, {"step": "Hf* → Hf(s)", "reaction_energy_eV": {"rev-vdW-DF2": -1.46, "r²SCAN+rVV10": -1.71, "optB88-vdW": -1.49, "RPBE": -1.51}}, {"step": "Hf(s) + Si* → HfSi(s)", "reaction_energy_eV": {"rev-vdW-DF2": -1.74, "r²SCAN+rVV10": -1.95, "optB88-vdW": -1.7, "RPBE": -1.73}}]}, {"dose": "SiH4", "sum": "SiH4(g) + 3 C2* → 2 CHCHC* + Si*", "steps": [{"step": "SiH4(g) → SiH4*", "rev-vdW-DF2": [-1.21, 0.0, 5.2, 5.1, 5.1], "r²SCAN+rVV10": [-1.31, 0.0, 5.2, 5.1, 5.1], "optB88-vdW": [-1.14, 0.0, 5.2, 5.1, 5.1], "RPBE": [-0.58, 0.0, 5.2, 5.1, 5.1]}, {"step": "C2* → 2 C*", "rev-vdW-DF2": [0.84, 1.67, -3.7, -0.7, 1.4], "r²SCAN+rVV10": [1.08, 1.93, -6.5, -3.0, -0.6], "optB88-vdW": [0.7, 1.54, -2.4, 0.4, 2.3], "RPBE": [1.08, 1.75, -4.7, -1.5, 0.8], "bonds_at_the_saddle": "C–C 2.42 Å", "log10_prefactor": 13.9}, {"step": "SiH4* → SiH3* + H*", "rev-vdW-DF2": [-0.03, 0.19, 11.7, 11.9, 12.2], "r²SCAN+rVV10": [-0.05, 0.22, 11.4, 11.7, 12.0], "optB88-vdW": [0.04, 0.22, 11.4, 11.8, 12.0], "RPBE": [0.07, 0.23, 11.3, 11.7, 11.9], "bonds_at_the_saddle": "Si–H 1.89 Å", "log10_prefactor": 13.7}, {"step": "SiH3* → SiH2* + H*", "rev-vdW-DF2": [0.03, 0.23, 11.2, 11.6, 11.8], "r²SCAN+rVV10": [0.08, 0.27, 10.9, 11.3, 11.6], "optB88-vdW": [0.03, 0.26, 10.9, 11.3, 11.6], "RPBE": [0.07, 0.25, 11.0, 11.4, 11.6], "bonds_at_the_saddle": "Si–H 1.98 Å", "log10_prefactor": 13.6}, {"step": "SiH2* → SiH* + H*", "rev-vdW-DF2": [0.29, 0.57, 7.9, 8.9, 9.6], "r²SCAN+rVV10": [0.37, 0.62, 7.4, 8.5, 9.2], "optB88-vdW": [0.31, 0.6, 7.6, 8.6, 9.3], "RPBE": [0.38, 0.58, 7.8, 8.8, 9.5], "bonds_at_the_saddle": "Si–H 2.15 Å", "log10_prefactor": 13.9}, {"step": "SiH* → Si* + H*", "rev-vdW-DF2": [-0.11, 0.29, 10.8, 11.2, 11.5], "r²SCAN+rVV10": [-0.16, 0.29, 10.7, 11.1, 11.5], "optB88-vdW": [-0.02, 0.39, 9.7, 10.3, 10.8], "RPBE": [-0.07, 0.35, 10.1, 10.7, 11.1], "bonds_at_the_saddle": "Si–H 1.92 Å", "log10_prefactor": 13.7}, {"step": "C2* + H* → CHC*", "times": "2", "rev-vdW-DF2": [-0.2, 0.82, 4.8, 6.3, 7.4], "r²SCAN+rVV10": [-0.22, 0.89, 4.1, 5.7, 6.9], "optB88-vdW": [-0.2, 0.8, 5.0, 6.5, 7.5], "RPBE": [-0.35, 0.82, 4.8, 6.3, 7.4], "bonds_at_the_saddle": "C–H 1.87 Å", "log10_prefactor": 13.5}, {"step": "C* + H* → CH*", "times": "2", "rev-vdW-DF2": [-0.78, 0.92, 3.6, 5.3, 6.5], "r²SCAN+rVV10": [-0.95, 0.89, 3.9, 5.5, 6.6], "optB88-vdW": [-0.75, 0.98, 3.0, 4.8, 6.0], "RPBE": [-1.01, 0.77, 5.2, 6.6, 7.6], "bonds_at_the_saddle": "C–H 1.79 Å", "log10_prefactor": 13.3}, {"step": "CHC* + CH* → CHCHC*", "times": "2", "rev-vdW-DF2": [-0.7, 0.97, 2.8, 4.6, 5.9], "r²SCAN+rVV10": [-0.64, 1.12, 1.2, 3.3, 4.8], "optB88-vdW": [-0.69, 0.97, 2.8, 4.6, 5.9], "RPBE": [-0.67, 0.95, 3.0, 4.8, 6.1], "bonds_at_the_saddle": "C–C 2.09 Å", "log10_prefactor": 13.2}]}]}, "competing_reactions": {"fastest_steps_of_each_reactant_and_ligand": {"HfCp2Cl2*": [{"step": "HfCp2Cl2* → HfCp2Cl* + Cl*", "values": "as above"}, {"step": "HfCp2Cl2* → Hf(cyclo[CCHCHCHCH])CpCl2* + H*", "rev-vdW-DF2": [-0.05, 0.74, 6.2, 7.3, 8.1], "r²SCAN+rVV10": [0.01, 0.78, 5.8, 7.0, 7.8], "optB88-vdW": [0.11, 0.83, 5.3, 6.6, 7.5], "RPBE": [0.36, 1.04, 3.0, 4.7, 5.8], "bonds_at_the_saddle": "C–H 1.52 Å", "log10_prefactor": 13.8}, {"step": "HfCp2Cl2* + Si* → HfCp2Cl* + SiCl*", "note": "Its top isn't a converged saddle, but is held where a learned potential's was.", "rev-vdW-DF2": [0.49, 0.59, 6.0, 7.1, 7.8], "r²SCAN+rVV10": [0.71, 0.77, 4.1, 5.5, 6.5], "optB88-vdW": [0.58, 0.62, 5.7, 6.8, 7.6], "RPBE": [0.93, 0.93, 3.6, 5.2, 6.2], "log10_prefactor": 12.2}, {"step": "HfCp2Cl2* → HfCp2Cl2(g)", "rev-vdW-DF2": [1.95, 1.95, -2.0, 1.5, 3.8], "r²SCAN+rVV10": [2.09, 2.09, -3.5, 0.2, 2.8], "optB88-vdW": [2.07, 2.07, -3.2, 0.4, 3.0], "RPBE": [0.21, 0.21, 13.0, 13.1, 13.1], "log10_prefactor": 18.6}], "SiH4*": [{"step": "SiH4* → SiH3* + H*", "values": "as above"}, {"step": "SiH4* → SiH4(g)", "rev-vdW-DF2": [1.21, 1.21, 3.8, 5.9, 7.4], "r²SCAN+rVV10": [1.31, 1.31, 2.8, 5.1, 6.7], "optB88-vdW": [1.14, 1.14, 4.6, 6.6, 8.0], "RPBE": [0.58, 0.58, 10.5, 11.5, 12.1], "log10_prefactor": 16.6}, {"step": "SiH4* + Cl* → SiH3* + Cl* + H*", "note": "Its top isn't a converged saddle, but is held where a learned potential's was. No minimum was found for HCl*, whose pieces stand for it.", "rev-vdW-DF2": [-0.03, 1.96, -6.7, -3.2, -0.7], "r²SCAN+rVV10": [-0.05, 2.1, -8.3, -4.4, -1.7], "optB88-vdW": [0.04, 2.04, -7.6, -3.9, -1.3], "RPBE": [0.07, 2.02, -7.5, -3.8, -1.2], "log10_prefactor": 14.0}], "(Cp)*": [{"step": "(Cp)* → cyclo[CCHCHCHCH]* + H*", "rev-vdW-DF2": [0.02, 1.38, -0.3, 1.9, 3.5], "r²SCAN+rVV10": [-0.01, 1.49, -1.5, 0.9, 2.7], "optB88-vdW": [0.13, 1.5, -1.7, 0.8, 2.6], "RPBE": [0.35, 1.67, -3.5, -0.7, 1.3], "bonds_at_the_saddle": "C–H 1.59 Å", "log10_prefactor": 14.0}]}, "the_precursor_alone": {"about": "One dose and purge of the precursor on the clean face at 400 °C, in rev-vdW-DF2's simulation.", "gases_given_off_less_taken_up_per_nm2": {"H2(g)": 2.3, "HfCp2Cl2(g)": -1.8, "HfCl4(g)": 0.89, "C2H2(g)": 0.049}, "left_on_each_nm2": {"CHCHCHC*": 1.3, "CHCHC*": 0.99, "Hf(cyclo[CCHCHCHCH])*": 0.55, "C2*": 0.46, "cyclo[CCHCHCHCH]*": 0.45, "Hf(cyclo[CCHCHCHCH])(Cp)*": 0.34}, "one_of_its_routes": "HfCp2Cl2(g) → 1/2 Hf(cyclo[CCHCHCHCH])(Cp)* + 1/2 HfCl4(g) + cyclo[CCHCHCHCH]* + 3/4 H2(g)", "steps": [{"step": "HfCp2Cl2(g) → HfCp2Cl2*", "values": "as above"}, {"step": "HfCp2Cl2* → Hf(cyclo[CCHCHCHCH])CpCl2* + H*", "values": "as above"}, {"step": "Hf(cyclo[CCHCHCHCH])CpCl2* → HfCpCl2* + cyclo[CCHCHCHCH]*", "note": "Its lowest proposed path had no saddle. Any further barrier is the height of a pose on that path over the lowest one.", "rev-vdW-DF2": [-0.79, 0.62, 7.1, 8.3, 9.2], "r²SCAN+rVV10": [-0.82, 0.63, 7.0, 8.2, 9.1], "optB88-vdW": [-0.76, 0.55, 7.9, 9.0, 9.7], "RPBE": [-0.77, 0.71, 6.2, 7.6, 8.5], "log10_prefactor": 13.8}, {"step": "HfCpCl2* → HfCpCl* + Cl*", "times": "1/2", "rev-vdW-DF2": [0.42, 0.61, 6.3, 7.4, 8.2], "r²SCAN+rVV10": [0.49, 0.71, 5.2, 6.5, 7.4], "optB88-vdW": [0.45, 0.66, 5.8, 7.0, 7.8], "RPBE": [0.38, 0.76, 4.7, 6.0, 7.0], "bonds_at_the_saddle": "Hf–Cl 3.57 Å", "log10_prefactor": 12.7}, {"step": "HfCpCl2* → HfCl2* + (Cp)*", "times": "1/2", "note": "Its top is the highest of several saddles.", "rev-vdW-DF2": [0.82, 1.42, -1.4, 1.1, 3.0], "r²SCAN+rVV10": [1.03, 1.61, -3.4, -0.5, 1.6], "optB88-vdW": [0.84, 1.39, -1.0, 1.5, 3.2], "RPBE": [0.93, 1.54, -2.7, 0.1, 2.1], "bonds_at_the_saddle": "Hf–C 3.26 Å", "log10_prefactor": 13.7}, {"step": "HfCpCl* → Hf(Cp)* + Cl*", "times": "1/2", "values": "as above"}, {"step": "(Cp)* → cyclo[CCHCHCHCH]* + H*", "times": "1/2", "values": "as above"}, {"step": "Hf(Cp)* + cyclo[CCHCHCHCH]* → Hf(cyclo[CCHCHCHCH])(Cp)*", "times": "1/2", "rev-vdW-DF2": [-0.3, 0.64, 6.2, 7.3, 8.1], "r²SCAN+rVV10": [-0.43, 0.62, 6.3, 7.4, 8.2], "optB88-vdW": [-0.29, 0.62, 6.3, 7.4, 8.2], "RPBE": [-0.13, 0.64, 6.1, 7.2, 8.1], "bonds_at_the_saddle": "Hf–C 2.87 Å", "log10_prefactor": 12.9}, {"step": "HfCl2* + Cl* → HfCl3*", "times": "1/2", "rev-vdW-DF2": [-0.56, 0.25, 9.6, 10.0, 10.4], "r²SCAN+rVV10": [-0.69, 0.26, 9.5, 9.9, 10.3], "optB88-vdW": [-0.57, 0.29, 9.2, 9.7, 10.1], "RPBE": [-0.62, 0.44, 7.6, 8.4, 9.0], "bonds_at_the_saddle": "Hf–Cl 3.42 Å", "log10_prefactor": 12.2}, {"step": "HfCl3* + Cl* → HfCl4*", "times": "1/2", "rev-vdW-DF2": [-0.08, 0.32, 8.3, 8.9, 9.3], "r²SCAN+rVV10": [-0.07, 0.35, 7.9, 8.5, 9.0], "optB88-vdW": [-0.05, 0.33, 8.2, 8.8, 9.2], "RPBE": [0.21, 0.66, 4.7, 5.9, 6.7], "bonds_at_the_saddle": "Hf–Cl 3.12 Å", "log10_prefactor": 11.6}, {"step": "HfCl4* → HfCl4(g)", "times": "1/2", "rev-vdW-DF2": [2.69, 2.69, -10.3, -5.5, -2.2], "r²SCAN+rVV10": [2.87, 2.87, -12.2, -7.1, -3.5], "optB88-vdW": [2.71, 2.71, -10.5, -5.6, -2.3], "RPBE": [1.09, 1.09, 6.8, 8.6, 9.8], "log10_prefactor": 18.2}, {"step": "2 H* → H2*", "times": "3/4", "rev-vdW-DF2": [0.09, 0.67, 6.5, 7.7, 8.6], "r²SCAN+rVV10": [0.1, 0.71, 6.1, 7.4, 8.3], "optB88-vdW": [0.05, 0.66, 6.6, 7.8, 8.6], "RPBE": [-0.03, 0.62, 7.1, 8.2, 9.0], "bonds_at_the_saddle": "H–H 1.29 Å", "log10_prefactor": 13.6}, {"step": "H2* → H2(g)", "times": "3/4", "rev-vdW-DF2": [0.38, 0.38, 11.0, 11.6, 11.9], "r²SCAN+rVV10": [0.44, 0.44, 10.4, 11.1, 11.5], "optB88-vdW": [0.37, 0.37, 11.2, 11.7, 12.1], "RPBE": [0.18, 0.18, 13.0, 13.1, 13.1], "log10_prefactor": 14.9}]}, "by_thermodynamics": {"about": "Each reactant's most favourable overall reaction by itself or with the film, whatever its rate, among the calculated solids and this network's gases, by rev-vdW-DF2's free energy at 300 °C.", "HfCp2Cl2": {"reaction": "19 HfSi(s) + HfCp2Cl2(g) → 19/2 HfSi2(s) + 10 HfC(s) + 1/2 HfCl4(g) + 5 H2(g)", "electronic energy, and free energy at 200, 300 and 400 °C with each gas at 1 bar, in eV": {"rev-vdW-DF2": [-5.4, -9.36, -9.87, -10.42], "r²SCAN+rVV10": [-4.81, -8.77, -9.28, -9.82], "optB88-vdW": [-6.1, -10.06, -10.57, -11.12], "RPBE": [-1.61, -5.57, -6.08, -6.63]}, "agreement": "The functionals agree on the sign at 300 °C, where they differ by up to 4.49 eV, or 50% of its mean size."}, "SiH4": {"reaction": "HfSi(s) + SiH4(g) → HfSi2(s) + 2 H2(g)", "electronic energy, and free energy at 200, 300 and 400 °C with each gas at 1 bar, in eV": {"rev-vdW-DF2": [-0.3, -0.83, -0.92, -1.03], "r²SCAN+rVV10": [-0.18, -0.71, -0.81, -0.91], "optB88-vdW": [-0.16, -0.69, -0.79, -0.89], "RPBE": [-0.02, -0.55, -0.64, -0.74]}, "agreement": "The functionals agree on the sign at 300 °C, where they differ by up to 0.28 eV, or 35% of its mean size."}}, "decomposition_in_the_gas": {"method": "Single points in Gaussian bases in our DFT code, on PBE0-D3(BJ) structures, for the single steps that a search with the learned potential OrbMol-v2 found likeliest. Saddles have transition-state theory's rates, and bonds that break without one a ceiling, from rejoining at every collision. The rates are for 10 Pa of the vapour in 100 Pa of N2, and are forward ones alone, so less is lost where the products rejoin. Surfaces, chains and routes of several steps aren't counted, and can be far faster. Against 5 measured rates of silanes' and aluminium alkyls' eliminations at high pressure, the rates were off by a mean factor of 18.1 in ωB97M-V, 19.8 in PBE0-D3(BJ) and 86.0 in r²SCAN-D4. As free-energy barriers, in ωB97M-V, 8 differences between them of over 0.2 eV (0.68 on average) were 29% off, and 100% had the right sign. So ωB97M-V missed our pass mark (tenfold, with differences under 50% off and 85% right in sign). No transition metal's rate was checked, nor the slowing at low pressure. These rates aren't in the simulation.", "HfCp2Cl2": {"fastest_at_400_°C": "HfCp2Cl2 → HfCpCl2 + Cp", "log10 of a ceiling on the calculated channels' forward rate per second at 200, 300 and 400 °C": {"ωB97M-V": [-21.7, -14.3, -9.2], "PBE0-D3(BJ)": [-20.1, -13.1, -8.1], "r²SCAN-D4": [-18.5, -11.7, -6.9], "ωB97M(2)": [-23.4, -15.8, -10.4]}}, "SiH4": {"fastest_at_400_°C": "SiH4 → SiH2 + H2", "doubts": ["This molecule is one of the check's. At 837 °C and high pressure, ωB97M-V's rate for single molecules is 7.4 times too slow."], "log10 of the calculated channels' forward rate per second at 200, 300 and 400 °C": {"ωB97M-V": [-13.9, -9.4, -6.3], "PBE0-D3(BJ)": [-14.8, -10.2, -6.9], "r²SCAN-D4": [-15.2, -10.5, -7.2], "ωB97M(2)": [-14.9, -10.2, -7.0], "CCSD(T)": [-14.4, -9.8, -6.7]}}}}, "simulated_growth": {"about": "Simulated every 25 °C. Growth is the metal's atoms a nm² in the last cycle, and counts from 0.15. It's unlimited, as in chemical vapour deposition, if it's over 30 or if a dose of the precursor by itself still deposits over a quarter as much after 200 to 1,900 s of it, on the shared steps, which lack any traps or routes that this cycle's add. That deposit may then still be changing, by tenfold or more. What one reactant deposits otherwise is named at about that share, and etching is a net loss of the metal. Such rates assume an endless supply of gas. Self-limited growth needn't be saturated, since the cycle may clear the residues that stop a reactant by itself. A window is where growth is self-limited, the metal's share of the deposit is within 9 at.% of the film's, the precursor doesn't go on depositing with its residues, and no foreign solid is named. One is named only if it's favoured at the end of every dose (in unlimited growth, of the precursor's), among the elements and the incomplete set of compounds, nearly all binary, that were calculated. The face also has to hold over one atom a nm² of each of its foreign elements, even if only in whole ligands, so a solid may be favoured within a window too. Of several, the one that gains most for each of its atoms is named, though another may be more stable. All four functionals put every checked deposition from a halide, a carbonyl or RuO4 too far uphill, by about half of its enthalpy's mean size, so a lack of growth, or etching, may be false even where they agree.", "doubt": "The precursor's carbon has no sink in the model's main runs, so any that stays shuts the face, and limits the growth by assumption. A lack of deposition by the precursor alone, or a window's upper end, is therefore no sign that it's stable. In the other limit, if its carbon can also become graphite with no barrier, which may be too easy, the precursor alone first goes on depositing at 575 °C in rev-vdW-DF2. Only bare C atoms and chains become graphite, so any other fragments can jam the face, and delay that by over 100 K.", "rev-vdW-DF2": {"outcomes": {"50 °C": "no growth of HfSi", "75 to 650 °C": "no growth of HfSi, with solid SiC favoured"}, "°C": [100, 150, 200, 250, 300, 350, 400], "Hf in a cycle": [0, 0, 0, 0, 0, 0, 0], "Si in a cycle": [0, 0, 0, 0, 0, 0, 0], "Hf from the precursor alone, with no sink for its carbon": [0, 0, 0, 0, 0, 0, 0], "Hf from the precursor alone, if its residues can form solids, and its carbon graphite, with no barrier": [0, 0, 0, 0, 0, 0, 0], "still_changing_in_the_last_cycle": "550 °C", "C left in broken ligands by its first dose": [2.1, 7.1, 7.1, 7.3, 8.3, 13, 16], "at_400_°C_where_the_cycles_give_no_growth": {"left_on_each_nm2": {"Si*": 15, "C2*": 5.2, "Hf(cyclo[CCHCHCHCH])*": 0.93}, "most_limiting_step": "The face is still slowly filling with C, of which the doses remove less than they bring."}}, "r²SCAN+rVV10": {"outcomes": {"50 to 75 °C": "no growth of HfSi", "100 to 650 °C": "no growth of HfSi, with solid SiC favoured"}, "°C": [100, 150, 200, 250, 300, 350, 400], "Hf in a cycle": [0, 0, 0, 0, 0, 0, 0], "Si in a cycle": [0, 0, 0, 0, 0, 0, 0], "Hf from the precursor alone, with no sink for its carbon": [0, 0, 0, 0, 0, 0, 0], "Hf from the precursor alone, if its residues can form solids, and its carbon graphite, with no barrier": [0, 0, 0, 0, 0, 0, 0], "still_changing_in_the_last_cycle": "650 °C", "C left in broken ligands by its first dose": [2.5, 6.3, 7.1, 7.1, 7.2, 7.6, 11], "at_400_°C_where_the_cycles_give_no_growth": {"left_on_each_nm2": {"Si*": 15, "C2*": 4.9, "Hf(cyclo[CCHCHCHCH])*": 0.84, "CHCHC*": 0.41}, "most_limiting_step": "The face is still slowly filling with C, of which the doses remove less than they bring."}}, "optB88-vdW": {"outcomes": {"50 °C": "no growth of HfSi", "75 to 650 °C": "no growth of HfSi, with solid SiC favoured"}, "°C": [100, 150, 200, 250, 300, 350, 400], "Hf in a cycle": [0, 0, 0, 0, 0, 0, 0], "Si in a cycle": [0, 0, 0, 0, 0, 0, 0], "Hf from the precursor alone, with no sink for its carbon": [0, 0, 0, 0, 0, 0, 0], "Hf from the precursor alone, if its residues can form solids, and its carbon graphite, with no barrier": [0, 0, 0, 0, 0, 0, 0], "still_changing_in_the_last_cycle": "525 to 550 °C", "C left in broken ligands by its first dose": [4.0, 7.1, 7.1, 7.2, 7.3, 8.8, 14], "at_400_°C_where_the_cycles_give_no_growth": {"left_on_each_nm2": {"Si*": 15, "C2*": 5.0, "Hf(cyclo[CCHCHCHCH])*": 0.91}, "most_limiting_step": "The face is still slowly filling with C, of which the doses remove less than they bring."}}, "RPBE": {"outcomes": {"50 to 100 °C": "no growth of HfSi", "125 °C": "no growth of HfSi, with solid SiC favoured", "150 to 200 °C": "no growth of HfSi", "225 to 650 °C": "no growth of HfSi, with solid SiC favoured"}, "°C": [100, 150, 200, 250, 300, 350, 400], "Hf in a cycle": [0, 0, 0, 0, 0, 0, 0.0059], "Si in a cycle": [0, 0, 0, 0, 0, 0, 0.012], "Hf from the precursor alone, with no sink for its carbon": [0, 0, 0, 0, 0, 0, 0], "Hf from the precursor alone, if its residues can form solids, and its carbon graphite, with no barrier": [0, 0, 0, 0, 0, 0, 0.024], "still_changing_in_the_last_cycle": "500 to 525 °C", "C left in broken ligands by its first dose": [0, 0, 0, 0.011, 0.073, 0.31, 0.73], "at_400_°C_where_the_cycles_give_no_growth": {"left_on_each_nm2": {"Si*": 15, "C2*": 2.1, "Hf(cyclo[CCHCHCHCH])*": 0.18}, "most_limiting_step": "None was confirmed. Making HfCl* → Hf* + Cl* ten times faster both ways raises the growth a few cycles later from 0.0058 to 0.014, the most of 7 tried that pile up no residue, but that gain fades. Over the last 20 of 200 more cycles the mean growth is 0.0046 with that haste, and 0.0039 without. No other step was followed so long."}}, "rev-vdW-DF2, if every adsorbate crowds every other": {"50 to 275 °C": "no growth of HfSi", "300 to 525 °C": "no growth of HfSi, with solid C favoured", "550 to 650 °C": "no growth of HfSi"}, "rev-vdW-DF2, if a metal atom can join or leave the film with one halogen, as at a kink": {"50 °C": "no growth of HfSi", "75 to 650 °C": "no growth of HfSi, with solid SiC favoured"}}, "one_simulated_cycle": {"about": "Cycle 100 of rev-vdW-DF2's simulation at 400 °C, on each nm². Only the largest amounts are given.", "doses": [{"dose": "HfCp2Cl2", "gases_given_off_less_taken_up": {}, "left_after_its_purge": {"Si*": 15, "C2*": 5.2, "Hf(cyclo[CCHCHCHCH])*": 0.93}, "change_in_solids": {}}, {"dose": "SiH4", "gases_given_off_less_taken_up": {}, "left_after_its_purge": {"Si*": 15, "C2*": 5.2, "Hf(cyclo[CCHCHCHCH])*": 0.93}, "change_in_solids": {}}]}, "simulated_window_up_to_400_°C": {"rev-vdW-DF2": "none", "r²SCAN+rVV10": "none", "optB88-vdW": "none", "RPBE": "none", "agreement": "No functional has one.", "rev-vdW-DF2, if every adsorbate crowds every other": "none", "rev-vdW-DF2, if the steps whose tops weren't found have no barrier": "none", "rev-vdW-DF2, if a metal atom can join or leave the film with one halogen, as at a kink": "none"}}